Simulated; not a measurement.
{"formula": "Ba2HTeF", "space_group": "I-4m2", "property": "effective masses", "method": {"name": "r²SCAN+rVV10 without spin–orbit coupling or phonons, as the bare bands' conductivity masses, averaged over each edge's carriers at 300 K", "program": "The DFT code and BoltzTraP2 26.3.1", "known_error": "In our tests against HSE06 with spin–orbit coupling, r²SCAN's mean masses were 8% off for the electrons of 12 semiconductors and 13% off for the holes of nine, which were mostly too light."}, "notes": ["A carrier's mass is the harmonic mean over directions.", "The distance to the next band is the least at one k-point, among the states within 0.1 eV of the edge.", "Spin–orbit coupling on its heavy atoms can change the masses markedly.", "Spin–orbit coupling splits a degenerate valence top, and can make the holes' density-of-states mass lighter.", "Values are capped at 50 mₑ. A heavier mass is only rough, and the interpolation's noise can make it far too light.", "Coordinates of k are in the reciprocal axes of the conventional cell.", "The remaining notes are on the crystal's structure and ground state.", "The gap in r²SCAN+rVV10 is typically 20 to 30% too narrow, by our tests.", "With spin–orbit coupling a gap in r²SCAN+rVV10 is usually too narrow, so it needn't be nearer the real one than the gap without."], "values": {"electron_mass_mₑ": 0.66, "electron_masses_by_direction_mₑ": {"in the ab plane": 0.88, "along c": 0.44}, "electron_density_of_states_mass_mₑ": 0.69, "effective_density_of_conduction_states_at_300_K_per_cm3": 1.4e+19, "conduction_bottom_at": "zone-boundary point k = (0, 0, 1)", "distance_to_the_next_conduction_band_eV": 1.18, "hole_mass_mₑ": 1.1, "hole_masses_by_direction_mₑ": {"in the ab plane": 0.72, "along c": "over 50"}, "hole_density_of_states_mass_mₑ": 13, "effective_density_of_valence_states_at_300_K_per_cm3": 1.2e+21, "valence_top_at": "zone-boundary point k = (0, 0, 1)", "distance_to_the_next_valence_band_eV": 0.0}, "structure": {"cell": {"a": 4.375, "c": 13.754}, "sites": [["Ba", "4e", 0, 0, 0.3572], ["H", "2c", 0, 0.5, 0.25], ["Te", "2a", 0, 0, 0], ["F", "2d", 0, 0.5, 0.75]], "relaxed_in": "r²SCAN+rVV10", "starting_structure": "a calculated one from the Alexandria database"}, "ground_state": {"method": "r²SCAN+rVV10", "program": "dft", "energy_above_hull_meV_per_atom": 0, "magnetic_order": "none"}, "notes_on_the_results": {"notes": ["Holes, whose edge lies at the zone-boundary point k = (0, 0, 1): 0.72 mₑ in the ab plane and 250 along c, with a harmonic mean of 1.08. Their density-of-states mass, with all bands and valleys, is 13.4 mₑ. Two bands meet at the edge, to within 5 meV."]}, "run_times": {"this_property": ["r²SCAN+rVV10 single point with band energies, 4 runs (5 atoms, 64 k-points): from 9 s (bands at 1 k-point) to 29 s (bands at 171 k-points) on 4 vCPUs (Intel Xeon), summing to 72 s.", "r²SCAN+rVV10 single point with band energies, 3 runs (5 atoms, 64 k-points): from 8 s to 13 s (both of those: bands at 320 k-points) on 16 vCPUs (Intel Xeon), summing to 30 s.", "BoltzTraP2, band interpolation and Boltzmann transport (5 atoms, 3 bands, 667 irreducible k-points): 22 s on 4 vCPUs (AMD EPYC).", "Together these used 14 vCPU-minutes."]}}